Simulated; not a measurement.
{"formula": "V3Pd2Pt3", "space_group": "Immm", "property": "magnetocrystalline anisotropy and orbital moments", "method": {"name": "r²SCAN with spin–orbit coupling, in the projected form, by second variation, summed by tetrahedra, without the spins' canting", "program": "dft", "known_error": "On 20 ferromagnetic metals in our tests, given their measured structures and orders, it had the measured easy direction for 16 and the anisotropy constant within a factor of two for 10, but another order can reverse its sign. r²SCAN has no unique form for spins that can tilt. On 60 random magnets with small cells, in the DFT code but with smearing, older PAW data and coarser k-meshes, the spin–orbit part in its multicollinear form, which we trust less, differed from the projected form's by a median of 21%, and had the other sign for 6."}, "notes": ["With so heavy an element, second variation can be a third off a self-consistent result.", "The anisotropy is for 0 K, and includes the dipolar energy. We haven't tested the orbital moments against measurements.", "The remaining notes are on the crystal's structure and ground state.", "r²SCAN can give a metal moments that are too large, or that the real one lacks, and can choose the wrong order.", "r²SCAN's large moments on V made several metals' volumes over 5% too large in our tests."], "caution": "The crystal's structure or ground state is in some doubt; see the notes after the results.", "structure": {"cell": {"a": 3.792, "b": 3.898, "c": 15.797}, "sites": [["V", "2a", 0, 0, 0], ["V", "4j", 0.5, 0, 0.3717], ["Pd", "4i", 0, 0, 0.2527], ["Pt", "2c", 0.5, 0.5, 0], ["Pt", "4j", 0.5, 0, 0.1202]], "relaxed_in": "r²SCAN", "starting_structure": "a calculated one from the Alexandria database"}, "values": {"anisotropy_constant_MJ_per_m3": 2.55, "anisotropy_energy_meV_per_magnetic_atom": 0.62, "easy_axis": "[0.83 1 −0.27]", "hard_axis": "[−0.10 1 0.21]", "direction_is_clear_of_the_k_point_error": true, "orbital_moments_μB": {"spins along [0.83 1 −0.27]": {"V1": 0.042, "V2": -0.003, "Pt2": -0.005}, "spins along [1 −0.29 0.11]": {"V1": 0.024, "V2": 0.003, "Pt2": 0.015}}}, "ground_state": {"method": "r²SCAN", "program": "dft", "energy_above_hull_meV_per_atom": 57, "magnetic_order": "antiferromagnetic"}, "notes_on_the_results": {"notes": ["In the calculated order, spins are opposed in half of the V1–V2 pairs at 2.81 Å and in all of the V1–V1 pairs at 3.79 Å. An element's sites are numbered as they come in the structure. The real crystal's pattern can be another.", "Spin–orbit coupling is added to the collinear state by second variation. In r²SCAN the spin moments within atomic spheres are V1 ±1.65, V2 ±1.71 μB.", "The easiest direction is [0.83 1 −0.27]. Spins along [1 −0.29 0.11] cost 0.62 meV per magnetic atom more, and along [−0.10 1 0.21], the hardest, 1.40. The barrier between the first two is K = 2.55 MJ/m³, to within about 0.11 from the k-points and how they are summed. The order has less symmetry than the crystal, and this is for the domain whose spins are reversed by the shortest step along [1 −1 1] and kept by that along [111].", "In meV per magnetic atom, the energy along [1 −0.29 0.11] less that along [0.83 1 −0.27] is made of +0.59 from spin–orbit coupling in second variation with smearing, +0.04 from removing the smearing and −0.01 from the dipolar fields between the atoms (without a sample's shape). Half the change in each element's spin–orbit energy is V +0.02, Pd +0.02, Pt +0.50. That splits what two elements cause together equally between them, and would add up to the first part if second order were exact.", "Orbital moments are means over a site's atoms, projected on orthogonalised (Löwdin) atomic orbitals, in second variation, and positive where parallel to the atom's spin.", "The dipolar part is summed over the spin density of the run without spin–orbit coupling. It leaves out each atom's field on itself, taking an atom to be all the points that lie nearest to it.", "In its projected form, r²SCAN sees the spin density only along the direction that is being tested, so a tilt of the spins away from that direction has no exchange field. Symmetry lets the spins cant when they lie along some of these directions. The projected form leaves out the energy of that canting, which can exceed the whole anisotropy, and reverse its sign.", "The finest k-mesh has 1,568 points. The directions' energies are summed on it by tetrahedra, which have no smearing but converge more slowly with the k-mesh. The density, the spin and orbital moments and the elements' shares have a Gaussian smearing of 0.1 eV. The PAW data and the cutoff, of 627 eV, are the defaults of the DFT code.", "The remaining notes are on the crystal's structure and ground state.", "In its magnetic order, a distortion strains the crystal by up to 0.3% and shifts atoms by up to 0.03 Å, which is averaged out in the structure that is given."]}, "run_times": {"this_property": ["r²SCAN single point (16 atoms, 196 k-points, spin-polarised): 68 s on 16 vCPUs (Intel Xeon).", "NumPy and SciPy, dipolar sum over the spin density: 6 s on 16 vCPUs (Intel Xeon).", "r²SCAN single point with force-theorem magnetic anisotropy, continued from the converged state (16 atoms, 196 k-points, 1,568-point k-mesh for the non-self-consistent bands, spin-polarised): 23 min on 16 vCPUs (Intel Xeon).", "Together these used 6.4 vCPU-hours."]}}